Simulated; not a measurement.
{"formula": "K2BaV3F12", "space_group": "C2/m", "property": "relaxed structure and formation energy", "method": {"name": "r²SCAN+U (U = 1 eV on V)", "program": "dft", "known_error": "On oxides and halides with a U in our tests, it missed measured formation enthalpies by 0.03 eV per atom and volumes by 1% on average. Its competing phases and elements may have used any of our builds. Put on one zero, their energies agreed within 0.13 meV per atom in nine of ten, but about one magnetic run in fifty ended in another state."}, "notes": ["A learned potential took the relaxation's first steps, and DFT finished it. No distortion of lower symmetry was looked for, except any that an order of spins or orbitals brings, so the crystal may be unstable against one.", "The hull is built from a list of measured and predicted phases of these elements, in the same method. Most of those were relaxed by a learned potential and then loosely by DFT, which in a few left the potential's cell as it was.", "The energies of the metals with a U, and of O₂, F₂ and Cl₂, each have a shift that is fitted to measured formation enthalpies.", "In our tests on fluorides of Cr and Co, the method favoured the metal's higher valence by about 0.2 eV per metal atom, which bears on the energy above the hull.", "The states at the Fermi level are averaged over about 0.1 eV.", "A label such as V1 counts that element's sites, in the structure's order.", "The formation energy is relative to bcc K, bcc Ba, V's fitted energy and F₂'s fitted energy.", "Our list of phases has no other structure of this formula, so none was compared.", "r²SCAN+U can choose the wrong magnetic order, or give one to a crystal that really has none.", "With a U, an order of the d orbitals can distort a crystal far more than it really does."], "caution": "Some of these results are doubtful; see the notes after them.", "structure": {"cell": {"a": 13.027, "b": 7.462, "c": 7.068, "beta": 122.3}, "sites": [["K", "4i", 0.3436, 0, 0.1266], ["Ba", "2a", 0, 0, 0], ["V", "2c", 0, 0, 0.5], ["V", "4f", 0.25, 0.25, 0.5], ["F", "4i", 0.1283, 0, 0.8003], ["F", "4i", 0.3046, 0, 0.5259], ["F", "8j", 0.0771, 0.1826, 0.4145], ["F", "8j", 0.1831, 0.2345, 0.1739]], "relaxed_in": "r²SCAN+U (U = 1 eV on V)", "before_relaxation": {"source": "a calculated one from the Alexandria database", "space_group": "R-3m", "cell": {"a": 7.714, "c": 17.72}, "sites": [["K", "6c", 0, 0, 0.3754], ["Ba", "3a", 0, 0, 0], ["V", "9d", 0.5, 0, 0.5], ["F", "18h", 0.1262, 0.8738, 0.1476], ["F", "18h", 0.1456, 0.8544, 0.723]]}}, "values": {"formation_energy_eV_per_atom": -3.331, "energy_above_hull_meV_per_atom": 33, "band_gap_eV": 0.0, "states_at_fermi_level_per_eV_per_atom": 0.18, "unenhanced_sommerfeld_coefficient_mJ_per_K2_per_mol_of_atoms": 0.42, "density_g_per_cm3": 3.41, "volume_Å3_per_atom": 16.13, "magnetic_order": "ferromagnetic", "kind_of_order_is_decided_in_this_method": false, "net_moment_μB_per_formula_unit": 7.0, "dimensions_of_bonding": 3, "is_polar": false, "nearest_neighbours_Å": {"V–F": 1.87, "K–F": 2.5, "Ba–F": 2.67}, "neighbours": {"K": "6 F at 2.50 to 3.12 Å [2 more F at 3.52 Å]", "Ba": "10 F (4 at 2.67, 2 at 2.70 and 4 at 2.88 Å)", "V1": "6 F (2 at 1.87 and 4 at 1.97 Å) [VF₆ octahedron, angles 87 to 93°]", "V2": "6 F (2 at 1.97, 2 at 1.98 and 2 at 2.06 Å) [VF₆ octahedron, angles 85 to 95°]", "F1": "1 V at 1.87 Å, 1 K at 2.50 Å and 1 Ba at 2.70 Å", "F2": "2 V at 1.97 Å (143° apart) and 1 K at 3.12 Å", "F3": "2 V at 1.97 and 2.06 Å (137° apart) and 1 Ba at 2.88 Å", "F4": "1 V at 1.98 Å, 1 Ba at 2.67 Å and 2 K at 2.79 and 2.88 Å"}, "shortest_distances_of_other_pairs_Å": {"Ba–V": 3.53, "V–V": 3.73, "K–V": 3.92}, "lowest_mixture_of_other_formulas": [{"formula": "KBaVF6", "space_group": "P3m1", "share_of_atoms": 0.3, "formation_energy_eV_per_atom": -3.575, "structure_is_from": "Alexandria"}, {"formula": "KVF4", "space_group": "Pnma", "share_of_atoms": 0.267, "formation_energy_eV_per_atom": -3.221, "structure_is_from": "the Materials Project"}, {"formula": "BaV2F7", "space_group": "P2_1/c", "share_of_atoms": 0.222, "formation_energy_eV_per_atom": -3.487, "structure_is_by_analogy": true}, {"formula": "K3V4F12", "space_group": "Im-3m", "share_of_atoms": 0.211, "formation_energy_eV_per_atom": -3.114, "structure_is_by_analogy": true}], "energy_above_that_mixture_meV_per_atom": 33}, "notes_on_the_results": {"notes": ["The crystal's relaxation moved far from the starting structure.", "The crystal's relaxation began in space group R-3m with 18 atoms in the primitive cell, and didn't keep that symmetry.", "Through its 10 F, Ba shares faces with 2 V, and edges with 4 V. Through its 6 F, V1 shares faces with 2 Ba, and corners with 4 V (V–F–V 137°). Through its 6 F, V2 shares edges with 2 Ba, and corners with 4 V (V–F–V 137 to 143°). That count leaves out K.", "The magnetic order is undecided, since the lowest states are too close to rank with confidence.", "Occupations of the d shells' natural orbitals, out of 1 for each spin, with U = 1 eV on V: V2, majority 0.99 × 2, 0.56, 0.17, 0.13 and minority 0.15, 0.12, 0.06, 0.05, 0.04; V1, majority 0.99 × 2, 0.22, 0.18, 0.13 and minority 0.19, 0.16, 0.09, 0.08, 0.06.", "The electrons with a U may settle in several states, and this is the lowest that a search found in this cell. The orbitals with a U have less symmetry than the starting structure, and the atoms were free to follow.", "Any gap is under 0.05 eV. Its Fermi level lies about 0.3 eV above a gap of about 0.6 eV, with 1 electron between them for every 18 atoms, and about 0.3 eV below a gap of about 1.1 eV, with 2 holes between them for every 18 atoms.", "The crystal comes out as a metal with its U, which suits insulators: a U favours moments, and an order of charges or orbitals that would open a gap can be missed."]}, "run_times": {"relaxation_and_ground_state": ["The learned potential PET-OMat, first guess at the structure, which DFT may not use (18 atoms): 6 s on 4 vCPUs (AMD EPYC).", "r²SCAN+U single point, 9 runs (18 atoms): from 15 s (3×3×3 k-mesh, spin-polarised) to 46 s (36 k-points, spin-polarised) on 4 vCPUs (Intel Xeon), summing to 3.5 min.", "r²SCAN+U single point, 19 runs (spin-polarised): from 11 s (18 atoms, 4×4×4 k-mesh, light settings) to 4.3 min (36 atoms, 200 k-points) on 16 vCPUs (Intel Xeon), summing to 14 min.", "r²SCAN+U search for the lowest filling of the orbitals, 3 runs (18 atoms, 2×2×2 k-mesh, spin-polarised, light settings): 29 s to 2.0 min each on 4 vCPUs (Intel Xeon), summing to 3.6 min.", "r²SCAN+U relaxation, 10 runs (spin-polarised): from 17 s (18 atoms, 72 k-points, 2 steps) to 4.2 min (36 atoms, 72 k-points, 12 steps) on 16 vCPUs (Intel Xeon), summing to 11 min.", "r²SCAN+U single point with band energies, 2 runs (18 atoms, 400 k-points, spin-polarised): 39 s (bands at 22 k-points) and 91 s (bands at 238 k-points) on 16 vCPUs (Intel Xeon).", "Together these used 7.7 vCPU-hours."]}}